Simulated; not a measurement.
{"formula": "MgZnSi2P4", "space_group": "I-4", "property": "core-level binding energy in X-ray photoemission", "of": {"line": "P 2p3/2"}, "method": {"name": "HSE06 without the valence electrons' spin–orbit coupling, with a core electron taken out of one atom in a supercell of 64 atoms, and the valence electrons relaxed (ΔSCF)", "program": "dft", "known_error": "In our tests without moments, this calculation in HSE06 missed 25 measured lines of B to Ti by 0.45 eV on average, mostly on the low side."}, "notes": ["The hole leaves the supercell charged. The DFT code adds 0.22 eV for its periodic images, with the electrons' permittivity of 8.6 to 8.7 that it gives in r²SCAN.", "Counted from the valence band's top, an energy tells as much of that top as of the atom's charge, and a spectrum that is counted from the Fermi level would lie higher.", "The energies are the calculation's own, with no measured line to set their scale. In the supercell, the DFT code's search for a lower state of the electrons was off. Satellites, vibrations and surfaces are left out.", "The remaining notes are on the crystal's structure and ground state.", "The gap in r²SCAN is typically 20 to 30% too narrow, by our tests."], "structure": {"cell": {"a": 5.525, "c": 10.435}, "sites": [["Mg", "2a", 0, 0, 0], ["Zn", "2c", 0, 0.5, 0.25], ["Si", "2b", 0, 0, 0.5], ["Si", "2d", 0, 0.5, 0.75], ["P", "8g", 0.2201, 0.2413, 0.6289]], "relaxed_in": "r²SCAN", "starting_structure": "a calculated one from the Open Quantum Materials Database"}, "values": {"binding_energy_from_the_valence_band_top_eV": 127.7, "counted_from": "the valence band's top"}, "ground_state": {"method": "r²SCAN", "program": "dft", "energy_above_hull_meV_per_atom": 16, "magnetic_order": "none"}, "notes_on_the_results": {"notes": ["The same calculation in plain r²SCAN gives 129.80 eV. Part of that difference is the core's own, and alike in all of the element's crystals."]}, "run_times": {"this_property": ["HSE06 single point (8 atoms, 72 k-points): 11 s on 16 vCPUs (AMD EPYC).", "r²SCAN DFPT permittivity and Born charges with their ground state (8 atoms, 128 k-points, 128-point k-mesh for the density and further k-points of its own for the field's response): 13 s on 16 vCPUs (AMD EPYC).", "pydefect, image-charge correction: 2 s on 4 vCPUs (AMD EPYC).", "HSE06 ΔSCF core-level binding energy from a ground state and a spin-polarised core-hole run (64 atoms, 9 k-points): 32 min on 32 vCPUs (AMD EPYC).", "r²SCAN single point (8 atoms, 72 k-points): 3 s on 4 vCPUs (AMD EPYC).", "r²SCAN ΔSCF core-level binding energy from a ground state and a spin-polarised core-hole run (64 atoms, 9 k-points): 2.4 min on 16 vCPUs (Intel Xeon).", "Together these used 18 vCPU-hours."]}}